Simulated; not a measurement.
{"formula": "Ti3VC4", "space_group": "I4/mmm", "property": "relaxed structure and formation energy", "method": {"name": "r²SCAN", "program": "dft", "known_error": "On alloys and other crystals with few anions or none in our tests, it missed measured formation enthalpies by 0.05 eV per atom and volumes by 1.5% on average. Its competing phases and elements may have used any of our builds. Put on one zero, their energies agreed within 0.13 meV per atom in nine of ten, but about one magnetic run in fifty ended in another state."}, "notes": ["A learned potential took the relaxation's first steps, and DFT finished it. No distortion of lower symmetry was looked for, except any that an order of spins or orbitals brings, so the crystal may be unstable against one.", "The hull is built from a list of measured and predicted phases of these elements, in the same method. Most of those were relaxed by a learned potential and then loosely by DFT, which in a few left the potential's cell as it was.", "In our tests the cohesive energies of 22 transition metals missed by 0.4 eV per atom on average, and a compound carries its elements' errors in proportion.", "The states at the Fermi level are averaged over about 0.1 eV.", "A label such as Ti1 counts that element's sites, in the structure's order.", "The formation energy is relative to ω-Ti (lower in r²SCAN than its usual form), bcc V and graphite."], "structure": {"cell": {"a": 4.28, "c": 8.551}, "sites": [["Ti", "2a", 0, 0, 0], ["Ti", "4d", 0, 0.5, 0.25], ["V", "2b", 0, 0, 0.5], ["C", "4c", 0, 0.5, 0], ["C", "4e", 0, 0, 0.2524]], "relaxed_in": "r²SCAN", "before_relaxation": {"source": "a calculated one from the Alexandria database", "space_group": "I4/mmm", "cell": {"a": 4.287, "c": 8.596}, "sites": [["Ti", "2a", 0, 0, 0], ["Ti", "4d", 0, 0.5, 0.25], ["V", "2b", 0, 0, 0.5], ["C", "4c", 0, 0.5, 0], ["C", "4e", 0, 0, 0.2517]]}}, "values": {"formation_energy_eV_per_atom": -0.866, "energy_above_hull_meV_per_atom": 21, "cohesive_energy_eV_per_atom": 7.01, "band_gap_eV": 0.0, "states_at_fermi_level_per_eV_per_atom": 0.29, "unenhanced_sommerfeld_coefficient_mJ_per_K2_per_mol_of_atoms": 0.68, "density_g_per_cm3": 5.14, "volume_Å3_per_atom": 9.79, "magnetic_order": "none", "dimensions_of_bonding": 3, "is_polar": false, "nearest_neighbours_Å": {"V–C": 2.12, "Ti–C": 2.14}, "neighbours": {"Ti1": "6 C (4 at 2.14 and 2 at 2.16 Å), 8 Ti at 3.02 Å and 4 V at 3.03 Å [TiC₆ octahedron]", "Ti2": "6 C at 2.14 Å, 8 Ti (4 at 3.02 and 4 at 3.03 Å) and 4 V at 3.02 Å [TiC₆ octahedron]", "V": "6 C (2 at 2.12 and 4 at 2.14 Å) and 12 Ti (8 at 3.02 and 4 at 3.03 Å) [VC₆ octahedron]", "C1": "4 Ti at 2.14 Å and 2 V at 2.14 Å", "C2": "1 V at 2.12 Å and 5 Ti (4 at 2.14 and 1 at 2.16 Å)"}, "lowest_mixture_of_other_formulas": [{"formula": "TiC", "space_group": "Fm-3m", "share_of_atoms": 0.75, "formation_energy_eV_per_atom": -0.98, "structure_is_from": "the Materials Project"}, {"formula": "V6C5", "space_group": "P3_112", "share_of_atoms": 0.229, "formation_energy_eV_per_atom": -0.662, "structure_is_from": "the Materials Project"}, {"formula": "C", "share_of_atoms": 0.021}], "energy_above_that_mixture_meV_per_atom": 21}, "notes_on_the_results": {"notes": ["Through its 6 C, Ti1 shares edges with 8 Ti and 4 V, and corners with 4 Ti (Ti–C–Ti 180°) and 2 V. Through its 6 C, Ti2 shares edges with 8 Ti and 4 V, and corners with 6 Ti (Ti–C–Ti 179 to 180°). Through its 6 C, V shares edges with 12 Ti, and corners with 2 Ti and 4 V (V–C–V 180°).", "Another structure of this formula, one from Alexandria in space group Cmmm, lies 7 meV per atom below the crystal. That structure has a formation energy of −0.873 eV per atom and 9.8 Å³ per atom, and is listed with 8 atoms in its primitive cell. On its own mesh of k-points, that structure's gap is zero in r²SCAN.", "No lower state came from starting with parallel or opposed spins."]}, "run_times": {"relaxation_and_ground_state": ["The learned potential PET-OMat, first guess at the structure, which DFT may not use (8 atoms): 8 s on 4 vCPUs (Intel Xeon).", "r²SCAN single point, 10 runs: from 5 s (8 atoms, 392 k-points, light settings) to 15 s (16 atoms, 196 k-points, spin-polarised, light settings) on 4 vCPUs (AMD EPYC), summing to 79 s.", "r²SCAN single point, 2 runs (16 atoms, spin-polarised, light settings): 7 s (216 k-points) and 12 s (256 k-points) on 16 vCPUs (AMD EPYC).", "r²SCAN relaxation (8 atoms, 432 k-points, 6 steps): 10 s on 4 vCPUs (AMD EPYC).", "r²SCAN single point with band energies (8 atoms, 600 k-points, bands at 307 k-points): 15 s on 4 vCPUs (AMD EPYC).", "Together these used 13 vCPU-minutes."]}}